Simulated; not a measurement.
{"formula": "Ba2SrNb5O15", "space_group": "P4/mbm", "property": "relaxed structure and formation energy", "method": {"name": "r²SCAN", "program": "dft", "known_error": "On oxides and halides in our tests, it missed measured formation enthalpies by 0.07 eV per atom and volumes by 1% on average. Its competing phases and elements may have used any of our builds. Put on one zero, their energies agreed within 0.13 meV per atom in nine of ten, but about one magnetic run in fifty ended in another state."}, "notes": ["A learned potential took the relaxation's first steps, and DFT finished it. No distortion of lower symmetry was looked for, except any that an order of spins or orbitals brings, so the crystal may be unstable against one.", "The hull is built from a list of measured and predicted phases of these elements, in the same method. Most of those were relaxed by a learned potential and then loosely by DFT, which in a few left the potential's cell as it was.", "In our tests the cohesive energies of 22 transition metals missed by 0.4 eV per atom on average, and a compound carries its elements' errors in proportion.", "The states at the Fermi level are averaged over about 0.1 eV.", "A label such as Nb1 counts that element's sites, in the structure's order.", "The formation energy is relative to bcc Ba, fcc Sr (ferromagnetic in r²SCAN, unlike the real metal; the moments lower that metal by about 8 meV per Sr atom), bcc Nb and O₂ molecules."], "structure": {"cell": {"a": 12.585, "c": 3.973}, "sites": [["Ba", "4g", 0.1687, 0.6687, 0], ["Sr", "2a", 0, 0, 0], ["Nb", "2c", 0, 0.5, 0.5], ["Nb", "8j", 0.0771, 0.2113, 0.5], ["O", "2d", 0, 0.5, 0], ["O", "4h", 0.279, 0.779, 0.5], ["O", "8i", 0.0779, 0.2045, 0], ["O", "8j", 0.007, 0.6574, 0.5], ["O", "8j", 0.0658, 0.8631, 0.5]], "relaxed_in": "r²SCAN", "before_relaxation": {"source": "a guess, made by putting other elements into another crystal's structure, and relaxing or resizing it with learned potentials", "space_group": "P4bm", "cell": {"a": 12.591, "c": 3.983}, "sites": [["Ba", "4c", 0.1705, 0.6705, 0], ["Sr", "2a", 0, 0, 0.0117], ["Nb", "2b", 0.5, 0, 0.4645], ["Nb", "8d", 0.0751, 0.2116, 0.5099], ["O", "2b", 0.5, 0, 0.9949], ["O", "4c", 0.2821, 0.7821, 0.5012], ["O", "8d", 0.0073, 0.6564, 0.5003], ["O", "8d", 0.0668, 0.8626, 0.5007], ["O", "8d", 0.0756, 0.2042, 0.0015]]}}, "values": {"formation_energy_eV_per_atom": -3.132, "energy_above_hull_meV_per_atom": 0, "cohesive_energy_eV_per_atom": 6.64, "band_gap_eV": 0.0, "states_at_fermi_level_per_eV_per_atom": 0.11, "unenhanced_sommerfeld_coefficient_mJ_per_K2_per_mol_of_atoms": 0.27, "density_g_per_cm3": 5.63, "volume_Å3_per_atom": 13.68, "magnetic_order": "none", "dimensions_of_bonding": 3, "is_polar": false, "nearest_neighbours_Å": {"Nb–O": 1.96, "Sr–O": 2.75, "Ba–O": 2.79}, "neighbours": {"Ba": "15 O at 2.79 to 3.49 Å", "Sr": "12 O (4 at 2.75 and 8 at 2.76 Å) [SrO₁₂ cuboctahedron]", "Nb1 and Nb2": "6 O at 1.96 to 2.03 Å [NbO₆ octahedron, angles 85 to 97°]", "O1": "2 Nb at 1.99 Å (180° apart) and 2 Ba at 3.00 Å", "O2 and O4": "2 Nb at 1.96 to 2.00 Å (140 to 145° apart) and 2 Ba at 2.79 to 2.85 Å", "O3": "2 Nb at 1.99 Å (175° apart), 1 Sr at 2.75 Å and 1 Ba at 3.22 Å", "O5": "2 Nb at 1.98 and 2.03 Å (175° apart), 2 Sr at 2.76 Å and 2 Ba at 3.41 Å"}, "shortest_distances_of_other_pairs_Å": {"Sr–Nb": 3.46, "Ba–Nb": 3.6, "Nb–Nb": 3.76, "Ba–Ba": 3.97, "Sr–Sr": 3.97}, "lowest_mixture_of_other_formulas": [{"formula": "SrNb2O6", "space_group": "P2_1/c", "share_of_atoms": 0.391, "formation_energy_eV_per_atom": -3.131, "structure_is_from": "the Materials Project"}, {"formula": "BaNb2O6", "space_group": "P2_1/c", "share_of_atoms": 0.342, "formation_energy_eV_per_atom": -3.121, "structure_is_from": "the Materials Project"}, {"formula": "Ba9Nb10O30", "space_group": "P-1", "share_of_atoms": 0.266, "formation_energy_eV_per_atom": -3.124, "structure_is_from": "the Materials Project"}], "energy_above_that_mixture_meV_per_atom": -6}, "notes_on_the_results": {"notes": ["The crystal's relaxation began in space group P4bm with 46 atoms in the primitive cell, and ended within 0.03 Å of the higher symmetry of space group P4/mbm.", "Through its 15 O, Ba shares faces with 2 Ba, 2 Sr and 10 Nb, and corners with 5 Ba and 4 Sr. Through its 12 O, Sr shares faces with 4 Ba, 2 Sr and 8 Nb, and corners with 8 Ba. Through its 6 O, Nb1 shares faces with 4 Ba, and corners with 6 Nb (Nb–O–Nb 145 to 180°). Through its 6 O, Nb2 shares faces with 4 Ba and 2 Sr, and corners with 6 Nb (Nb–O–Nb 140 to 175°).", "No other structure of this formula was found to lie lower.", "No lower state came from starting with parallel or opposed spins.", "Its Fermi level lies about 0.5 eV above a gap of about 2.3 eV, with 2 electrons between them for every 46 atoms. A functional without exact exchange, or a high symmetry, can spread out a carrier that the real crystal traps."]}, "run_times": {"relaxation_and_ground_state": ["The learned potential PET-MAD, first guess at the structure, which DFT may not use (46 atoms): 15 s on 4 vCPUs (AMD EPYC).", "r²SCAN single point, 2 runs (46 atoms): 42 s (32 k-points, light settings) and 57 s (16 k-points, spin-polarised) on 4 vCPUs (Intel Xeon).", "r²SCAN single point, 10 runs (spin-polarised, light settings): from 17 s to 82 s (both of those: 46 atoms, 32 k-points) on 16 vCPUs, summing to 7.1 min.", "r²SCAN relaxation, 2 runs (46 atoms): 65 s (144 k-points, 4 steps) and 83 s (90 k-points, 9 steps) on 16 vCPUs (Intel Xeon).", "r²SCAN single point with band energies (46 atoms, 80 k-points, bands at 64 k-points): 1.7 min on 16 vCPUs (Intel Xeon).", "Together these used 3.1 vCPU-hours."]}}